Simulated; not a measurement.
{"formula": "SrBiO3", "space_group": "C2/c", "property": "electronic permittivity and Born charges", "method": {"name": "HSE06 perturbation theory, with the ions held, on the structure from r²SCAN", "program": "dft", "known_error": "In our tests of HSE06 on 19 crystals without moments, the electronic permittivity was typically 2% from the measured one, and at worst 35% too low."}, "notes": ["The indices and the reflectance, at normal incidence, hold well below the gap and above the vibrations, and the polarisability is by Clausius and Mossotti's relation. A single permittivity is a mean over directions, and the single index and the reflectance follow from the mean electronic permittivity. The principal indices are listed lowest first, and the birefringence is their spread.", "Tensors have x along a and y in the plane of a and b, and a Born tensor is that of the atom at its site's listed position, with a row for each direction of the field. An element's sites are numbered in the structure's order.", "The structure's stability wasn't tested in HSE06.", "The values leave out spin–orbit coupling."], "caution": "Some of these results are doubtful; see the notes after them.", "structure": {"cell": {"a": 10.582, "b": 6.047, "c": 10.328, "beta": 109.21}, "sites": [["Sr", "8f", 0.1371, 0.2038, 0.6311], ["Bi", "4c", 0.25, 0.25, 0], ["Bi", "4e", 0, 0.276, 0.25], ["O", "8f", 0.0786, 0.2313, 0.0647], ["O", "8f", 0.1523, 0.4587, 0.8309], ["O", "8f", 0.1759, 0.027, 0.3736]], "relaxed_in": "r²SCAN", "starting_structure": "a calculated one from the Alexandria database"}, "values": {"electronic_permittivity": 5.85, "refractive_index": 2.42, "principal_refractive_indices": [2.381, 2.404, 2.471], "birefringence": 0.09, "reflectance_below_the_gap": 0.172, "electronic_polarisability_Å3_per_formula_unit": 11.5, "electronic_permittivity_tensor": [[6.1, 0, 0.02], [0, 5.67, 0], [0.02, 0, 5.78]], "born_charges_e": [{"site": "Sr", "mean": 2.5, "tensor": [[2.48, 0, 0.17], [0.1, 2.54, 0.28], [0.05, 0.07, 2.49]]}, {"site": "Bi1", "mean": 5.65, "tensor": [[5.55, 0.36, 1.01], [-0.09, 5.74, -1.04], [-1.25, -0.04, 5.67]]}, {"site": "Bi2", "mean": 4.96, "tensor": [[5.43, 0, -0.57], [0, 4.77, 0], [0.74, 0, 4.68]]}, {"site": "O1", "mean": -2.64, "tensor": [[-3.82, -0.02, 0.91], [0.01, -1.68, 0.14], [1.01, -0.11, -2.42]]}, {"site": "O2", "mean": -2.67, "tensor": [[-2.18, 0.79, -0.88], [0.93, -3.14, 1.12], [-0.65, 1.13, -2.69]]}, {"site": "O3", "mean": -2.5, "tensor": [[-1.97, 0.41, -0.43], [0.4, -2.98, 0.74], [-0.16, 1.06, -2.56]]}]}, "ground_state": {"method": "r²SCAN", "program": "dft", "energy_above_hull_meV_per_atom": 14, "magnetic_order": "none"}, "notes_on_the_results": {"notes": ["Those differ slightly, which adds to the error of any difference between the runs, and can by itself fail a check.", "The field's k-mesh was a little too coarse. So HSE06's response is corrected by two thirds of the change that r²SCAN shows from that mesh to a converged one, since HSE06's electronic permittivity changed by about that share in our tests. Uncorrected, the mean electronic permittivity is 5.69.", "Where the gap without exact exchange is narrow or closed, as it is here, HSE06's electronic permittivity can be far off. In our test on PbS, as HSE06 relaxed it, it was 24% too low.", "The remaining notes are on the crystal's structure and ground state.", "The crystal lies 14 meV per atom above another structure of this formula, a measured one (COD 1008815) in space group P2_1/c.", "At its size, the gap in r²SCAN is typically 20 to 40% too narrow, by our tests, and can be under half the real one."]}, "run_times": {"this_property": ["HSE06 single point (20 atoms, 30 k-points): 30 s on 16 vCPUs (Intel Xeon).", "HSE06 DFPT permittivity and Born charges with their ground state (20 atoms, 30 k-points): 15 min on 32 vCPUs (Intel Xeon).", "r²SCAN DFPT permittivity and Born charges with their ground state (20 atoms, 30 k-points): 3.2 min on 16 vCPUs (Intel Xeon).", "r²SCAN DFPT permittivity and Born charges with their ground state (20 atoms, 72 k-points, further k-points of its own for the field's response): 3.5 min on 16 vCPUs (Intel Xeon).", "Together these used 10 vCPU-hours."]}}